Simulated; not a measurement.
{"formula": "Cu5Au4Al", "space_group": "P-1", "property": "optical response and colour of a metal", "method": {"name": "r²SCAN", "program": "dft", "known_error": "In our tests on 21 metals, its reflectance near 633 nm missed the measured one by 4 percentage points in the median, but by 19 to 28 in copper, TiN and AuAl₂, and in an earlier test by 38 in VN."}, "notes": ["The spectrum is that of independent particles, without local fields or spin–orbit coupling. The free electrons' damping isn't calculated, but taken as 0.1 eV. The transitions between bands are smeared by 0.1 eV, and their lifetimes, which would smooth peaks and dips, are left out.", "A reflectance is a flat surface's at normal incidence, and the colour is that of its mirror reflection in daylight. They and ε are means over polarisations. The film is free-standing and has that mean ε, and the sunlight is AM1.5G. The sphere is far smaller than the wavelength, and a value for a range is a mean over photon energy.", "r²SCAN puts the filled d bands of Cu and Au too high, so any transitions from them begin too low, in a true metal by some tenths of an eV.", "The lowest plasmon is taken as the first energy at which ε₁ rises through zero with an ε₂ under 2, or under 5 if that zero is sharp."], "values": {"unscreened_plasma_energy_of_free_electrons_eV": 7.42, "least_unscreened_plasma_energy_over_polarisations_eV": 6.96, "polarisation_of_plasmon_and_onset": "in the direction in which the crystal conducts best", "lowest_plasmon_eV": null, "interband_onset_eV": null, "reflectance_percent": {"450 nm": 49, "550 nm": 62, "633 nm": 78, "650 nm": 82}, "permittivity_at_633_nm": {"ε1": -11, "ε2": 5.7}, "interband_ε2": {"0.5 eV": 110, "0.75 eV": 45, "1 eV": 17, "1.25 eV": 8.6, "1.5 eV": 5.2, "2 eV": 5.3, "3 eV": 8.6, "5 eV": 5.2}, "plasmonic_quality_−ε1/ε2_at_633_nm": 2.0, "colour_CIELAB": {"L*": 84, "a*": 6, "b*": 13, "C*": 14}, "sunlight_absorbed_by_an_opaque_piece_percent": 21, "daylight_through_a_10_nm_film_percent": 44, "width_of_hyperbolic_range_eV": 0.0, "absorption_of_a_small_sphere_in_water_um2_per_um3": {"400 to 700 nm": 27, "700 to 1350 nm": 1.3}, "mean_interband_ε2_from_800_to_2500_nm": 30}, "structure": {"cell": {"a": 4.591, "b": 5.393, "c": 6.223, "alpha": 76.39, "beta": 74.41, "gamma": 77.51}, "sites": [["Cu", "1a", 0, 0, 0], ["Cu", "2i", 0.2155, 0.2857, 0.6101], ["Cu", "2i", 0.4061, 0.0939, 0.1922], ["Au", "2i", 0.1886, 0.7976, 0.6149], ["Au", "2i", 0.3744, 0.6067, 0.2023], ["Al", "1c", 0, 0.5, 0]], "relaxed_in": "r²SCAN", "starting_structure": "a calculated one from the Alexandria database"}, "ground_state": {"method": "r²SCAN", "program": "dft", "energy_above_hull_meV_per_atom": 10, "magnetic_order": "none"}, "notes_on_the_results": {"notes": ["The free electrons' plasma energy is 7.42 eV (8.0 nearly perpendicular to the bc plane, 7.3 at 22° from c and 7.0 at 36° from b). The plasmon is given for light polarised in the direction in which the crystal conducts best. That polarisation's ε₁ first rises through zero at 8.26 eV, but with an ε₂ of 3.0 that is too damped to count as a plasmon. With such a loss a zero counts only if its width is under a fifth of its energy, and this one's width is more than that energy. That polarisation has no plasmon up to 22 eV.", "Up to 8 eV, the mean ε₂ of the transitions between bands has a local peak of 8.8 at 3.1 eV. For light polarised in the direction in which the crystal conducts best, the ε₂ of the transitions between bands is already over 1 at 0.3 eV, the lowest energy that is looked at, so no onset is given.", "At 633 nm, depending on the polarisation, the reflectance runs from 77 to 80%, a contrast of 2 points by the unrounded values.", "The absorption of a small sphere of it in water has no strong, clear peak between 0.5 and 5 eV, but rises to 83 μm² per μm³ by 5 eV. The sphere's plasmon needs ε₁ near −3.5 and a small ε₂."]}, "run_times": {"this_property": ["r²SCAN single point with independent-particle optics (10 atoms, 420 k-points, 135 bands, k·p interpolation between the k-points): 79 s on 16 vCPUs (AMD EPYC)."]}}